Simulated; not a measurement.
{"formula": "NiCr2O4", "space_group": "Cm", "property": "relaxed structure and ground state", "method": {"name": "HSEsol", "program": "dft", "in_general": "The crystal is relaxed with density functional theory in a plane-wave PAW code, using HSEsol, a hybrid of PBEsol with a quarter of exact exchange at short range, with spin. DFT starts from a learned potential's guess (PET-MAD or PET-OMat) where that lies near the starting structure, and from the starting structure too where the guess goes far. A few collinear magnetic orders are tried wherever a moment survives, and the relaxation keeps the starting symmetry unless such an order lowers it. All this is at 0 K, for perfectly ordered crystals, without zero-point energy, spin–orbit coupling, a Hubbard U or long-range dispersion forces. Here r²SCAN relaxes each crystal first and searches its magnetic orders. HSEsol then relaxes it again on a coarser k-mesh, and its energy is corrected to the usual mesh by the change that r²SCAN shows between the two. In HSE06, where we tested it, that leaves an error of about 2 meV per atom in an insulator, and up to 20 in a metal. Where both functionals give a crystal no moments and a gap of over 0.15 eV, and r²SCAN shows that the coarser mesh displaces its structure, that is corrected in the same way.", "caveats": ["Elemental Ni's magnetic order and energy are in doubt, since its d orbitals have several states. In our tests in HSE06, a ferromagnet of lower symmetry lay 0.05 eV per atom below the cubic one that was compared.", "HSEsol keeps HSE06's screening length, which HSE06's authors chose partly by its agreement with 13 solids' measured band gaps, and this crystal may have been among them."]}, "notes": ["Elemental Ni's magnetic order and energy are in doubt, since its d orbitals have several states. In our tests in HSE06, a ferromagnet of lower symmetry lay 0.05 eV per atom below the cubic one that was compared."], "values": {"volume_Å3_per_atom": 9.94, "density_g_per_cm3": 5.41, "formation_energy_eV_per_atom": -2.145, "band_gap_eV": 3.29, "least_direct_gap_eV": 3.33, "magnetic_order": "antiferromagnetic", "net_spin_moment_μB_per_formula_unit": 0.0, "largest_atomic_spin_moment_μB": 2.41}, "structure": {"cell": {"a": 9.917, "b": 5.824, "c": 6.003, "beta": 126.63}, "sites": [["Ni", "2a", 0, 0, 0], ["Ni", "2a", 0.2686, 0, 0.771], ["Cr", "2a", 0.6322, 0, 0.3851], ["Cr", "2a", 0.6353, 0, 0.8883], ["Cr", "4b", 0.3833, 0.2506, 0.3856], ["O", "2a", 0.3876, 0, 0.1735], ["O", "2a", 0.3895, 0, 0.6086], ["O", "2a", 0.8787, 0, 0.5986], ["O", "2a", 0.8801, 0, 0.1646], ["O", "4b", 0.1301, 0.2758, 0.6333], ["O", "4b", 0.1358, 0.2774, 0.1388]], "relaxed_in": "HSEsol", "starting_structure": "a measured one from the Crystallography Open Database", "before_relaxation": {"space_group": "Fd-3m", "origin_choice": 2, "cell": {"a": 8.309}, "sites": [["Ni", "8a", 0.125, 0.125, 0.125], ["Cr", "16d", 0.5, 0.5, 0.5], ["O", "32e", 0.2615, 0.2615, 0.2615]]}}, "measured": ["Measured at 302 K, in space group Fd-3m: a = 8.309 Å (Ueno et al., Acta Crystallographica C, 1999; COD 2009226). The relaxed volume is 3.0% smaller. The relaxed crystal is less symmetric than the measured one: its cell's shape differs by strains of up to 3.3%, and its atoms are displaced by up to 0.09 Å."], "notes_on_the_results": {"notes": ["Relaxed NiCr₂O₄: space group Cm, which is within 0.1 Å of space group Imma, 14 atoms in the primitive cell, 9.94 Å³ per atom, 5.41 g/cm³", "The crystal began in space group Fd-3m with 14 atoms in the primitive cell, and lost some of that symmetry.", "Neighbours: Ni1 and Ni2 have 4 O at 1.94 to 1.96 Å [NiO₄ tetrahedron, angles 105 to 121°]. Cr1, Cr2 and Cr3 have 6 O at 1.95 to 1.99 Å [CrO₆ octahedron, angles 82 to 98°]. O1, O2, O3 and O4 have 3 Cr at 1.95 to 1.97 Å and 1 Ni at 1.95 to 1.96 Å. O5 and O6 have 1 Ni at 1.94 to 1.95 Å and 3 Cr at 1.97 to 1.99 Å. The shortest Cr–Cr distance is 2.87 Å, Ni–Cr 3.26 Å and Ni–Ni 3.45 Å.", "Formation energy: −2.145 eV per atom, from ferromagnetic fcc Ni (space group Fm-3m), antiferromagnetic bcc Cr (space group Im-3m) and O₂ molecules.", "Magnetism: undecided, since the states that were compared may fill their orbitals differently. The results here are for the one that ends lowest, which is antiferromagnetic, with no net moment. That doubt is from r²SCAN's search. Spins are opposed in all of the Cr1–Cr3 pairs at 2.88 Å and in all of the Cr2–Cr3 pairs at 2.88 Å. The moments within atomic spheres, whose radii are about 0.4 of each atom's shortest bond and so grow with it, are Ni2 ±1.65, Ni1 ±1.66, Cr3 ±2.41, Cr2 ±2.41, Cr1 ±2.40, O5 ±0.05, O6 ±0.05, O4 ±0.04 μB. r²SCAN searched the magnetic orders from 20 collinear starts, and its best with opposed spins was then relaxed in HSEsol, as were parallel spins. In HSEsol it lies 58 meV per Ni or Cr atom below them.", "r²SCAN had relaxed the crystal to 10.16 Å³ per atom.", "Band gap (HSEsol): 3.29 eV, indirect. The least direct gap is 3.33 eV. That is in the zone of the magnetic cell, which is twice as large as the crystal's primitive cell and folds its bands. On this structure r²SCAN's gap is 1.06 eV, and its least direct gap is 1.11 eV."]}, "run_times": {"this_calculation": ["r²SCAN single point, 10 runs (14 atoms, spin-polarised): from 12 s (5×5×5 k-mesh, light settings) to 47 s (9×9×9 k-mesh) on 4 vCPUs (Intel Xeon), summing to 3.6 min.", "r²SCAN relaxation, 3 runs (spin-polarised): from 45 s (14 atoms, 7×7×7 k-mesh, 5 steps) to 89 s (28 atoms, 36 k-points, 7 steps) on 16 vCPUs, summing to 3.3 min.", "r²SCAN relaxation (14 atoms, 4×4×4 k-mesh, spin-polarised, 6 steps): 76 s on 4 vCPUs (Intel Xeon).", "r²SCAN single point, 13 runs: from 7 s (14 atoms, 5×5×5 k-mesh, light settings) to 41 s (14 atoms, 320 k-points, spin-polarised) on 4 vCPUs (Intel Xeon), summing to 5.7 min.", "r²SCAN single point, 13 runs (spin-polarised): from 9 s (28 atoms, 64 k-points, light settings) to 1.9 min (28 atoms, 256 k-points) on 16 vCPUs, summing to 6.8 min.", "r²SCAN relaxation, 6 runs (spin-polarised): from 12 s (14 atoms, 5×5×5 k-mesh, 8 steps) to 2.2 min (28 atoms, 36 k-points, 15 steps) on 16 vCPUs, summing to 5.5 min.", "HSEsol single point, 2 runs (28 atoms, 32 k-points, spin-polarised): 8.2 to 15 min each on 16 vCPUs.", "HSEsol single point, 2 runs (28 atoms, 32 k-points, spin-polarised): 3.0 to 11 min each on 32 vCPUs.", "PBEsol+U single point, 4 runs (28 atoms, 15 k-points, spin-polarised): 12 to 29 s each on 4 vCPUs, summing to 76 s.", "PBEsol+U search for the lowest filling of the orbitals, 2 runs (28 atoms, 15 k-points, spin-polarised, light settings): 2.4 to 2.5 min each on 4 vCPUs (AMD EPYC).", "HSEsol relaxation (28 atoms, 32 k-points, spin-polarised, 6 steps): 63 min on 16 vCPUs (Intel Xeon).", "HSEsol relaxation (28 atoms, 32 k-points, spin-polarised, 7 steps): 11 min on 32 vCPUs (AMD EPYC).", "r²SCAN single point with band energies, 3 runs (28 atoms, 147 k-points, spin-polarised): from 25 s (bands at 15 k-points) to 2.1 min (bands at 33 k-points) on 16 vCPUs, summing to 3.8 min.", "HSEsol single point with band energies (28 atoms, 30 k-points, bands at 4 k-points, spin-polarised): 8.8 min on 16 vCPUs (AMD EPYC).", "Together these used 45 vCPU-hours."]}}